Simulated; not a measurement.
{"formula": "TlP5", "space_group": "Pmc2_1", "property": "surface energy and band edges", "of": {"face": "(0 1 0)", "termination": "Tl, with P at 1.11 Å beneath it as cut"}, "method": {"name": "r²SCAN on a slab, with HSE06 for the band edges that are marked so", "program": "dft", "known_error": "In our tests on ten faces, ionisation energies were on average 0.4 eV off in HSE06 and 0.8 in r²SCAN, and up to 1.1 and 1.7 too low (MgO), and seven faces' affinities 0.3 and 0.4 eV off on average, and up to 0.9 and 1.2; the surface energy is untested."}, "notes": ["The cut breaks 2.5 Tl–P (3.35 Å) bonds per nm², for the two new faces together.", "The slab is bare and stoichiometric. A learned potential (PET-OMat) chose its cut and starting positions, from which r²SCAN relaxed it, with its middle held. A reconstruction may have been missed.", "The remaining notes are on the crystal's structure and ground state.", "The gap in r²SCAN is typically 20 to 30% too narrow, by our tests."], "caution": "Some of these results are doubtful; see the notes after them.", "values": {"surface_energy_J_per_m2": 0.089, "ionisation_energy_eV": 4.84, "electron_affinity_eV": 3.44, "ionisation_energy_hse06_eV": 4.99, "electron_affinity_hse06_eV": 3.26, "gap_at_face_eV": 1.4, "tensile_surface_stress_averaged_over_directions_N_per_m": 0.1, "outer_atoms_move_out_from_slab_middle_A": {"Tl": -0.1}}, "structure": {"cell": {"a": 6.507, "b": 7.106, "c": 12.334}, "sites": [["Tl", "2a", 0, 0.0247, 0], ["Tl", "2b", 0.5, 0.2223, 0.3412], ["P", "2a", 0, 0.3483, 0.8313], ["P", "2a", 0, 0.3521, 0.2992], ["P", "2a", 0, 0.3877, 0.1266], ["P", "2b", 0.5, 0.1805, 0.9817], ["P", "2b", 0.5, 0.352, 0.834], ["P", "2b", 0.5, 0.3851, 0.1125], ["P", "4c", 0.2499, 0.2248, 0.7329], ["P", "4c", 0.2466, 0.4107, 0.5833]], "relaxed_in": "r²SCAN", "starting_structure": "a measured one from the Crystallography Open Database", "slab": {"atoms": 72, "thickness_A": 21.3, "surface_cell": {"a": 6.51, "b": 12.33, "gamma": 90.0}}}, "ground_state": {"method": "r²SCAN", "program": "dft", "energy_above_hull_meV_per_atom": 0, "magnetic_order": "none"}, "notes_on_the_results": {"notes": ["The face is weakly bound and r²SCAN lacks long-range dispersion forces, so its surface energy may be too low.", "The values leave out spin–orbit coupling, which takes the crystal's gap from 1.40 to 1.35 eV, and can move both band edges.", "The remaining notes are on the crystal's structure and ground state.", "Its volume ends 5% larger than in the measured structure from which it began, which is beyond the usual error."]}, "run_times": {"this_property": ["The learned potential PET-OMat, first guess at the structure, which DFT may not use (24 atoms): 9 s on 4 vCPUs (Intel Xeon).", "The learned potential PET-OMat, screening and relaxations of candidate slabs (at most 128 atoms, 13 faces): 11 min on 16 vCPUs (AMD EPYC).", "r²SCAN relaxation in a fixed cell (48 atoms, 6 k-points, cell with vacuum, 5 steps): 4 s on one H100 GPU.", "r²SCAN relaxation in a fixed cell (72 atoms, 6 k-points, cell with vacuum, 5 steps): 35 s on 16 vCPUs (AMD EPYC).", "r²SCAN single point, 3 runs: from 15 s (24 atoms, 32 k-points) to 1.9 min (48 atoms, 8 k-points, cell with vacuum) on 4 vCPUs, summing to 2.6 min.", "r²SCAN single point (72 atoms, 8 k-points, cell with vacuum): 38 s on 16 vCPUs (AMD EPYC).", "r²SCAN single point with band energies (72 atoms, 8 k-points, bands at 14 k-points, cell with vacuum): 73 s on 16 vCPUs (AMD EPYC).", "r²SCAN single point with band energies, 2 runs (24 atoms, bands at 1 k-point): 19 s (18 k-points) and 22 s (32 k-points) on 4 vCPUs (AMD EPYC).", "HSE06 single point with band energies (24 atoms, 32 k-points, bands at 4 k-points): 35 s on 32 vCPUs (AMD EPYC).", "HSE06 single point (48 atoms, 2 k-points, cell with vacuum): 28 s on 16 vCPUs (AMD EPYC).", "Together these used 4.2 vCPU-hours and 4 s of an H100."]}}